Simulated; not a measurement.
{"material": "amorphous Ta₈₂Zr₁₀Si₈ oxide", "nominal_atomic_percent": {"O": 70.67, "Si": 2.35, "Ta": 24.05, "Zr": 2.93}, "how_its_cells_were_made": "The learned potential PET-MAD-S 1.6 cooled 6 melts of about 100 atoms (starting temperature 4200 to 4500 K) at 92 to 99 K/ps, with its pressure corrected to DFT's, to 45% of their starting temperature, and then to 300 K in a few ps. VASP, in r²SCAN+rVV10 without spin, then relaxed each glass's atoms and volume at 0 K. Springs kept the hot anions from pairing. So fast a quench leaves more disorder than a real glass has, and the composition may really crystallise or unmix.", "cell": "Number 1 of 6. One cell's values scatter about the glass's.", "atoms_in_the_cell": {"O": 70, "Si": 2, "Ta": 24, "Zr": 3}, "structure": {"method": "A learned potential's quench, last relaxed in r²SCAN+rVV10 by our DFT code.", "cubic_cell_side_angstrom": 11.181, "positions_angstrom": {"O": [[5.91, 2.07, 8.12], [9.73, 9.07, 3.56], [6.0, 5.55, 9.9], [0.74, 0.72, 6.46], [3.11, 10.77, 7.17], [10.05, 6.39, 3.81], [4.25, 9.69, 10.83], [2.67, 2.46, 0.66], [1.87, 10.52, 4.38], [1.94, 1.89, 3.99], [6.1, 9.61, 2.01], [7.87, 5.43, 5.41], [4.54, 0.17, 4.87], [5.83, 5.43, 3.14], [0.26, 11.09, 1.76], [7.46, 3.21, 10.06], [6.95, 8.33, 10.35], [4.64, 7.28, 0.49], [3.73, 2.38, 6.41], [8.46, 4.53, 2.67], [1.62, 3.74, 6.08], [1.58, 7.71, 0.06], [0.04, 6.31, 6.3], [7.39, 11.17, 10.5], [7.67, 2.54, 4.17], [9.23, 5.78, 8.46], [9.4, 2.33, 1.63], [9.85, 11.07, 10.27], [10.34, 2.95, 4.59], [2.69, 5.77, 6.86], [4.04, 7.49, 8.7], [4.44, 3.24, 10.2], [10.58, 0.54, 4.12], [7.43, 4.28, 7.77], [10.74, 6.66, 1.29], [5.53, 3.75, 5.21], [1.24, 10.09, 10.39], [3.33, 4.76, 4.13], [9.83, 3.6, 10.49], [0.84, 6.56, 8.85], [0.99, 8.52, 2.51], [4.1, 7.75, 2.89], [0.81, 9.24, 7.99], [10.77, 3.84, 7.68], [8.76, 9.43, 1.08], [3.39, 10.48, 2.18], [8.38, 5.52, 0.43], [7.3, 9.26, 4.67], [4.38, 1.92, 2.75], [3.24, 0.86, 9.51], [0.12, 9.11, 5.34], [5.02, 0.96, 0.16], [2.55, 8.4, 6.02], [8.77, 7.73, 6.36], [8.23, 0.17, 3.01], [7.79, 7.49, 2.54], [5.39, 10.91, 8.81], [8.18, 9.89, 8.35], [0.73, 1.8, 10.14], [4.83, 6.25, 5.72], [2.0, 4.02, 8.94], [8.93, 1.94, 8.14], [6.63, 7.32, 7.86], [4.7, 4.51, 7.69], [2.08, 6.14, 2.11], [4.18, 4.5, 1.34], [6.57, 3.12, 1.27], [10.04, 8.4, 10.0], [6.78, 0.09, 6.66], [5.14, 9.04, 6.56]], "Si": [[1.06, 7.23, 1.52], [4.51, 11.15, 10.15]], "Ta": [[8.32, 3.65, 0.62], [7.89, 6.11, 7.25], [0.71, 2.22, 5.33], [1.58, 10.06, 6.48], [9.19, 1.77, 3.42], [4.72, 2.67, 1.06], [5.43, 7.28, 9.98], [1.06, 5.13, 7.65], [0.23, 0.24, 11.06], [4.03, 7.53, 6.75], [0.62, 8.28, 9.66], [9.2, 3.68, 8.74], [5.8, 3.79, 8.95], [3.77, 4.25, 5.96], [4.45, 9.02, 1.54], [10.31, 7.5, 5.26], [8.39, 9.59, 10.45], [7.87, 9.49, 2.9], [3.91, 5.78, 2.68], [3.34, 0.57, 3.6], [9.07, 6.28, 2.11], [6.94, 4.36, 4.2], [2.49, 2.52, 10.03], [0.21, 10.05, 3.4]], "Zr": [[4.77, 0.68, 6.89], [7.1, 9.27, 6.66], [7.45, 0.66, 8.59]]}}, "density": {"method": "The volume that VASP's r²SCAN+rVV10 gave after the learned potential's quench.", "known_error": "It was 4% from the measured density (root mean square) in 45 oxide glasses and dense films.", "g_per_cm3": 6.88}, "thermal_conductivity": {"method": "Calculated by the harmonic theory of Allen and Feldman, in r²SCAN+rVV10 without spin, by our plane-wave PAW DFT code. That relaxed the cell's atoms again at its volume, to 0.003 eV/Å, and found its force constants by perturbation theory, at 500 eV and Γ. They were interpolated to 4×4×4 wavevectors, with the long-ranged forces of the Born charges. A mode's diffusivity sums its couplings to the others by the heat flux, and we gave that sum's delta function a Gaussian's standard deviation of 1.1 meV, which is four spacings of the lower half of the modes. The modes have Bose–Einstein statistics, and the structure is frozen at every temperature. Anharmonicity, the long free paths of sound waves, any electrons' heat and a film's interfaces are left out.", "known_error": "It usually reads low, and it failed its check on films. For about 55 bulk oxide glasses at room temperature, it gave a median 0.8 of the measured value, and 0.65 to 1.1 for eight in ten. About a quarter of those were measured as diffusivities, which we multiplied by our own heat capacities. For 19 oxide and nitride films the median was 0.8 too, but that range was 0.5 to 1.6, and it predicted the changes between one laboratory's films no better than assuming none. In–Zn and In–Ga–Zn oxides read 0.45 to 0.75, and no oxide of Hf or Zr could be checked. Other temperatures are nearly unchecked, and the cold values can be much lower still, as Si₃N₄'s was at 100 K.", "at_300_k_w_per_m_k": 0.628, "along_x_y_and_z_at_300_k_w_per_m_k": [0.593, 0.632, 0.66], "by_temperature_w_per_m_k": {"100 K": 0.34, "150 K": 0.452, "200 K": 0.529, "250 K": 0.586, "300 K": 0.628, "400 K": 0.685, "500 K": 0.718, "600 K": 0.739}}, "dielectric_response": {"method": "Perturbation theory in r²SCAN+rVV10 by our DFT code, on a shifted 2×2×2 mesh, with the ions' part from the harmonic modes at Γ. One soft mode can dominate that part in a cell.", "known_error": "These weren't themselves checked against measurements. In 356 oxide cells both constants were a median 2% above those of a method in VASP, whose static constant erred by about 25% against measured oxides. That one was 1.6 to 1.8 times too high for five of nine films with much La or Zr, and only 0.4 to 0.6 of the four highest measured constants, those of Nb₂O₅, SrTa₂O₆, LaLuO₃ and a bismuth borate.", "electronic_dielectric_constant": 4.08, "static_dielectric_constant": 16.4, "mean_born_charges_e": {"O": -2.44, "Si": 4.04, "Ta": 6.11, "Zr": 5.33}}, "run_times": ["r²SCAN+rVV10 relaxation, perturbation theory with a field and Allen–Feldman sums in our DFT code (99 atoms): 497 s on 16 vCPUs (AMD EPYC)."]}